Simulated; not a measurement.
{"series": "Mg on Zn's site in different crystals, at a charge of 0, as a scatterer of heat", "what_changes": "the host, in order of its own conductivity", "about": "These values are gathered from the members' own records, and the series may have further members that aren't given here. A pair of members is compared in the methods that have both. The methods disagree on it if two put it in opposite orders, each by more than any stated margin, and it's otherwise too close to tell if one is within that margin. Signs are counted likewise. A percentage is null where the mean size is within the margin. Agreement between methods doesn't show that they're right.", "quantities": [{"quantity": "the thermal resistivity that 1e20 defects per cm³ add at 300 K, in m K/kW", "methods_and_checks": ["Each value is from VASP's force constants in that method, our T-matrix for one defect, and phono3py's Boltzmann equation, with our own sum over the three lowest branches. HSE06 and PBEsol take part of their force constants from r²SCAN, so the three aren't independent. Scattering by free carriers is left out, and for dopants that give them the measured added resistivity is typically four times r²SCAN's. For other impurities r²SCAN's is typically off by a factor of 1.6, either way. Both missed our pass mark of 1.5. Defects nearly always lower the conductivity, so the tally of signs says little here."], "members": [{"member": "ZnTe", "r²SCAN": 6.09, "HSE06": 5.97, "PBEsol": 9.88}, {"member": "ZnSe", "r²SCAN": 4.91, "HSE06": 4.92, "PBEsol": 4.59}, {"member": "ordered InGaZnO4", "r²SCAN": 2.39, "HSE06": 2.14, "PBEsol": 2.36}, {"member": "ZnO", "r²SCAN": 2.59, "HSE06": 2.07, "PBEsol": 2.48}], "agreement": {"all methods": {"on_each_member's_sign": {"agree": 4, "disagree": 0}, "on_each_pair's_order": {"agree": 5, "disagree": 1}}, "HSE06 against r²SCAN": {"on_each_member's_sign": {"agree": 4, "disagree": 0}, "on_each_pair's_order": {"agree": 5, "disagree": 1}, "mean_difference": -0.22, "mean_absolute_difference_as_percent_of_the_mean_size": 5.6, "mean_absolute_difference_in_changes_between_members_as_percent_of_their_mean_size": 12.8}, "PBEsol against r²SCAN": {"on_each_member's_sign": {"agree": 4, "disagree": 0}, "on_each_pair's_order": {"agree": 6, "disagree": 0}, "mean_difference": 0.833, "mean_absolute_difference_as_percent_of_the_mean_size": 26.6, "mean_absolute_difference_in_changes_between_members_as_percent_of_their_mean_size": 92.5}}}, {"quantity": "the fall in the conductivity, as a mean over directions, at 300 K with 1e20 defects per cm³, in per cent", "methods_and_checks": ["Each value is from VASP's force constants in that method, our T-matrix for one defect, and phono3py's Boltzmann equation, with our own sum over the three lowest branches. HSE06 and PBEsol take part of their force constants from r²SCAN, so the three aren't independent. Scattering by free carriers is left out, and for dopants that give them the measured added resistivity is typically four times r²SCAN's. For other impurities r²SCAN's is typically off by a factor of 1.6, either way. Both missed our pass mark of 1.5. Defects nearly always lower the conductivity, so the tally of signs says little here."], "members": [{"member": "ZnTe", "r²SCAN": 10.0, "HSE06": 9.5, "PBEsol": 17.6}, {"member": "ZnSe", "r²SCAN": 8.4, "HSE06": 8.1, "PBEsol": 7.9}, {"member": "ordered InGaZnO4", "r²SCAN": 5.6, "HSE06": 5.2, "PBEsol": 5.2}, {"member": "ZnO", "r²SCAN": 10.6, "HSE06": 9.6, "PBEsol": 9.8}], "agreement": {"margin": 1.0, "all methods": {"on_each_member's_sign": {"agree": 4, "disagree": 0}, "on_each_pair's_order": {"agree": 5, "disagree": 0, "too_close_to_tell": 1}}, "HSE06 against r²SCAN": {"on_each_member's_sign": {"agree": 4, "disagree": 0}, "on_each_pair's_order": {"agree": 5, "disagree": 0, "too_close_to_tell": 1}, "mean_difference": -0.55, "mean_absolute_difference_as_percent_of_the_mean_size": 6.4, "mean_absolute_difference_in_changes_between_members_as_percent_of_their_mean_size": 13.3}, "PBEsol against r²SCAN": {"on_each_member's_sign": {"agree": 4, "disagree": 0}, "on_each_pair's_order": {"agree": 5, "disagree": 0, "too_close_to_tell": 1}, "mean_difference": 1.48, "mean_absolute_difference_as_percent_of_the_mean_size": 26.9, "mean_absolute_difference_in_changes_between_members_as_percent_of_their_mean_size": 152.4}}}, {"quantity": "the guest's mean stiffness against being moved alone, as a change in per cent from that of the atom that it replaces", "methods_and_checks": ["Each value is from VASP's force constants in that method, our T-matrix for one defect, and phono3py's Boltzmann equation, with our own sum over the three lowest branches. HSE06 and PBEsol take part of their force constants from r²SCAN, so the three aren't independent. Scattering by free carriers is left out, and for dopants that give them the measured added resistivity is typically four times r²SCAN's. For other impurities r²SCAN's is typically off by a factor of 1.6, either way. Both missed our pass mark of 1.5."], "members": [{"member": "ZnTe", "r²SCAN": 8.0, "HSE06": 7.0, "PBEsol": 2.0}, {"member": "ZnSe", "r²SCAN": 11.0, "HSE06": 9.0, "PBEsol": 4.0}, {"member": "ordered InGaZnO4", "r²SCAN": 15.0, "HSE06": 13.0, "PBEsol": 14.0}, {"member": "ZnO", "r²SCAN": 22.0, "HSE06": 20.0, "PBEsol": 20.0}], "agreement": {"margin": 2.0, "all methods": {"on_each_member's_sign": {"agree": 3, "disagree": 0, "too_close_to_tell": 1}, "on_each_pair's_order": {"agree": 5, "disagree": 0, "too_close_to_tell": 1}}, "HSE06 against r²SCAN": {"on_each_member's_sign": {"agree": 4, "disagree": 0}, "on_each_pair's_order": {"agree": 5, "disagree": 0, "too_close_to_tell": 1}, "mean_difference": -1.75, "mean_absolute_difference_as_percent_of_the_mean_size": 12.5, "mean_absolute_difference_in_changes_between_members_as_percent_of_their_mean_size": 6.5}, "PBEsol against r²SCAN": {"on_each_member's_sign": {"agree": 3, "disagree": 0, "too_close_to_tell": 1}, "on_each_pair's_order": {"agree": 5, "disagree": 0, "too_close_to_tell": 1}, "mean_difference": -4.0, "mean_absolute_difference_as_percent_of_the_mean_size": 28.6, "mean_absolute_difference_in_changes_between_members_as_percent_of_their_mean_size": 47.8}}}]}